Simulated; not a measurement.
{"formula": "Y2Zr2GaSb", "space_group": "I4mm", "property": "magnetic moments under pressure", "method": {"name": "r²SCAN, from cells of slightly less and more volume with the shape and atoms relaxed, at 0 K", "program": "dft", "known_error": "In our tests of r²SCAN on three strongly magnetic metals, the net moment's fall with pressure was within 12% of the measured one in two of them, but three times too small in YFe₂, and in 29 crystals whose d ln m/d ln V was 1 or more, another meta-GGA found no magnetic order in half, and typically differed by a factor of two in the rest."}, "notes": ["The values leave out spin–orbit coupling.", "The remaining notes are on the crystal's structure and ground state.", "r²SCAN can give a metal moments that are too large, or that the real one lacks, and can choose the wrong order."], "caution": "Some of these results are doubtful; see the notes after them.", "structure": {"cell": {"a": 4.281, "c": 16.306}, "sites": [["Y", "2a", 0, 0, 0], ["Y", "2a", 0, 0, 0.3536], ["Zr", "4b", 0, 0.5, 0.1676], ["Ga", "2a", 0, 0, 0.545], ["Sb", "2a", 0, 0, 0.804]], "relaxed_in": "r²SCAN", "starting_structure": "a calculated one from the Open Quantum Materials Database"}, "values": {"log_moment_slope_with_log_volume": null, "hydrostatic_bulk_modulus_GPa": 69.2}, "ground_state": {"method": "r²SCAN", "program": "dft", "energy_above_hull_meV_per_atom": 44, "magnetic_order": "ferromagnetic"}, "notes_on_the_results": {"notes": ["With 2% less and more volume (steps of 0.02 in ln V), and the shape and atoms relaxed, in the same magnetic order, the pressure changes by +1.35 and −1.41 GPa, which is a bulk modulus of 69.2 GPa. Each 1% of volume changes a by 0.38% and c by 0.25%.", "The integral of the spin density's size, which is 0.48 μB per atom, changes by −13.30% when squeezed and by +6.42% when stretched. Those make no single slope, as where the spin state changes. The squeezed side alone gives a d ln m/d ln V of 6.65 and the stretched side 3.21, and neither counts as a result.", "Its elastic constants didn't settle whether the structure is mechanically stable, and these results are for it with its symmetry kept."]}, "run_times": {"this_property": ["r²SCAN relaxation in a fixed cell, 7 runs (6 atoms, 576 k-points, spin-polarised): from 21 s to 89 s (both of those: 2 steps) on 16 vCPUs, summing to 4.5 min."]}}